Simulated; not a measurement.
{"formula": "Ca3RhGa3", "space_group": "C2/m", "property": "plasma frequency and Fermi velocity", "method": {"name": "r²SCAN", "program": "The DFT code and BoltzTraP2 26.3.1", "known_error": "In our tests on 28 metals, its plasma frequencies missed the measured ones by 13% in the median and were mostly too high, most of all in the magnets Fe and FeSn, at 1.7 and 2.6 times the measured."}, "notes": ["BoltzTraP2 interpolated the bands from 4591 irreducible k-points. The sums over the Fermi surface are at 300 K, without spin–orbit coupling. The plasma frequency is Drude's, unscreened. All electrons are taken to have one mean free path λ, which isn't calculated. Correlations that make electrons heavier are left out."], "structure": {"cell": {"a": 10.788, "b": 4.436, "c": 14.677, "beta": 111.37}, "sites": [["Ca", "4i", 0.0265, 0, 0.3849], ["Ca", "4i", 0.1032, 0, 0.9236], ["Ca", "4i", 0.2546, 0, 0.2318], ["Rh", "4i", 0.2592, 0, 0.5885], ["Ga", "4i", 0.3514, 0, 0.4546], ["Ga", "4i", 0.396, 0, 0.9212], ["Ga", "4i", 0.4349, 0, 0.7572]], "relaxed_in": "r²SCAN", "starting_structure": "a calculated one from the Alexandria database"}, "values": {"plasma_frequency_eV": 2.83, "rms_fermi_velocity_1e5_m_per_s": 3.47, "resistivity_times_mean_free_path_1e-16_ohm_m2": 23.0, "lowest_plasma_frequency_eV": 1.87, "highest_plasma_frequency_eV": 3.69, "resistivity_times_mean_free_path_along_best_axis_1e-16_ohm_m2": 14.5, "resistivity_times_mean_free_path_along_worst_axis_1e-16_ohm_m2": 46.2}, "ground_state": {"method": "r²SCAN", "program": "dft", "energy_above_hull_meV_per_atom": 24, "magnetic_order": "none"}, "notes_on_the_results": {"notes": ["The plasma frequency is 3.69 eV along b, 2.63 at 6° from the normal to the ab plane and 1.87 at 6° from a, with a root mean square of 2.83. On their own k-mesh, these sums have 0.59 states per eV and atom at the Fermi level.", "The resistivity times λ is 14.5 × 10⁻¹⁶ Ω m² along b, 25.1 at 6° from the normal to the ab plane and 46.2 at 6° from a, with a harmonic mean of 23.0."]}, "run_times": {"this_property": ["r²SCAN single point with band energies, 11 runs (14 atoms, 144 k-points): from 18 s (bands at 82 k-points) to 98 s (bands at 1,530 k-points) on 16 vCPUs (AMD EPYC), summing to 10 min.", "BoltzTraP2, band interpolation and Boltzmann transport, 4 runs (14 atoms, 9 bands): from 3 s (82 irreducible k-points) to 13 s (1,564 irreducible k-points) on 4 vCPUs (AMD EPYC), summing to 23 s.", "BoltzTraP2, band interpolation and Boltzmann transport (14 atoms, 9 bands, 4,591 irreducible k-points): 78 s on 32 vCPUs (Intel Xeon).", "Together these used 3.5 vCPU-hours."]}}